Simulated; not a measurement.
{"formula": "Li2PbTiCl8", "space_group": "P-1", "property": "refractive index and optical absorption", "method": {"name": "r²SCAN+rVV10 by independent particles, moved to HSE06's gap, without excitons, local fields, phonons or spin–orbit coupling", "program": "dft", "known_error": "In our tests on 54 crystals with direct gaps over 1.2 eV, it missed the refractive index measured below the gap by 3% on average, while Abbe numbers were about a quarter too high, and absorption near the edge was often only half the measured."}, "notes": ["If p, d or f levels of Pb form a band edge, spin–orbit coupling mixes them, which can brighten a weak or forbidden transition, though not one that parity forbids, and can shrink the spread between polarisations.", "The onsets share the error of HSE06's gap. We have no test on such crystals, and in our tests on other compounds of early transition metals HSE06 was usually wider than the measured gap, mostly an edge of absorption, by 0.4 to 1.0 eV.", "In our tests on five halides of Tl or Pb, HSE06's gap with the coupling was 0.4 to 1.0 eV narrower than the measured one.", "Coordinates of k are in the reciprocal axes of the conventional cell."], "caution": "The crystal's structure or ground state is in some doubt; see the notes after the results.", "structure": {"cell": {"a": 6.181, "b": 6.345, "c": 8.06, "alpha": 69.11, "beta": 89.71, "gamma": 79.61}, "sites": [["Li", "2i", 0.4641, 0.33, 0.1893], ["Pb", "1a", 0, 0, 0], ["Ti", "1b", 0, 0, 0.5], ["Cl", "2i", 0.0834, 0.2666, 0.2186], ["Cl", "2i", 0.1343, 0.2136, 0.6456], ["Cl", "2i", 0.3457, 0.7746, 0.5274], ["Cl", "2i", 0.4286, 0.7286, 0.0715]], "relaxed_in": "r²SCAN+rVV10", "starting_structure": "a calculated one from the Alexandria database"}, "values": {"refractive_index_at_long_wavelengths": 2.02, "electronic_permittivity": 4.07, "refractive_index_at_589_nm": 2.2, "refractive_index_at_589_nm_by_polarisation": {"at 32° from b": 1.99, "at 30° from a": 2.16, "at 6° from c": 2.42}, "birefringence_at_long_wavelengths": 0.209, "birefringence_at_589_nm": 0.428, "abbe_number": null, "onset_of_direct_absorption_at_1_per_μm_eV": 2.54, "onset_above_band_gap_eV": 0.02, "onset_of_direct_absorption_at_10_per_μm_eV": 2.56, "direct_absorption_at_589_nm_per_μm": 0, "efficiency_of_an_ideal_solar_cell_0.5_μm_thick_by_direct_absorption_percent": 11.7}, "ground_state": {"method": "r²SCAN+rVV10", "program": "dft", "energy_above_hull_meV_per_atom": 56, "magnetic_order": "none"}, "notes_on_the_results": {"notes": ["Every transition is moved up by 0.81 eV, which makes the least direct gap 2.54 eV, as in HSE06. The band gap in HSE06 is 2.51 eV, and without phonons nothing is absorbed between the two.", "The transition across r²SCAN+rVV10's least direct gap, at a point near k = (−0.03, 0.22, 0.49), is weak: its Kane energy 2|p|²/m is 0.65 eV, as a mean over polarisations. No transition at that point up to 3.0 eV higher has a mean Kane energy of 1 eV. But absorption is strong just above that gap, so the transition across the least direct gap doesn't describe the edge.", "Some polarisation reaches 1 per μm at 2.54 eV, and at 3.06 eV all of them do, a spread of 0.52 eV. The first polarisation lies along c and the last at 32° from b, 84° apart.", "Up to 10 eV, the mean ε₂, smoothed by 0.1 eV, has peaks of 2.4 at 2.7 eV, 2.9 at 3.7 eV and 5.3 at 6.6 eV.", "The mean index rises by 0.6049 from 656 to 486 nm, for an Abbe number of 2.0, which doesn't count, since the crystal absorbs at or near those wavelengths.", "Sunlight (AM1.5G) offers 6.0 mA/cm² above the band gap of 2.51 eV, of which a film 500 nm thick on a mirror, with no reflection at its front, absorbs 5.8. With only the radiative loss of a perfect absorber with that gap, a film's efficiency would be 11.7%.", "The remaining notes are on the crystal's structure and ground state.", "Spin–orbit coupling narrows the gap in r²SCAN+rVV10 little, if at all. In our tests on such compounds of Pb, Bi or Po, that gap was typically 20 to 30% narrower than HSE06's, which may itself be too wide."]}, "run_times": {"this_property": ["HSE06 single point with band energies (12 atoms, 45 k-points, bands at 9 k-points): 11 s on 16 vCPUs (AMD EPYC).", "r²SCAN+rVV10 single point with independent-particle optics (12 atoms, 72 k-points, 36-point k-mesh for the optics, 103 bands, k·p interpolation between the k-points): 47 s on 16 vCPUs (Intel Xeon).", "r²SCAN+rVV10 single point with independent-particle optics (12 atoms, 72 k-points, 1 k-point for the optics, 26 empty bands): 28 s on 16 vCPUs (Intel Xeon).", "Together these used 23 vCPU-minutes."]}}